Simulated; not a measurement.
{"formula": "NiFe2(PO4)2", "space_group": "P2_1", "property": "band gap", "method": {"name": "HSE06, without phonons or spin–orbit coupling", "program": "dft", "known_error": "In our tests on 44 magnetic insulators of 3d metals, HSE06 missed the measured gap, mostly an edge of absorption, by 0.7 eV on average, and was usually too wide."}, "notes": ["Excitations within a partly filled d shell can absorb light far below this gap.", "Coordinates of k are in the reciprocal axes of the conventional cell.", "The remaining notes are on the crystal's structure and ground state.", "r²SCAN+U can choose the wrong magnetic order, or give one to a crystal that really has none."], "caution": "The crystal's structure or ground state is in some doubt; see the notes after the results.", "values": {"band_gap_eV": 3.37, "gap_type": "direct", "valence_top_at": "zone-boundary point k = (0.5, 0.5, 0)", "conduction_bottom_at": "zone-boundary point k = (0.5, 0.5, 0)", "least_direct_gap_eV": 3.37, "sizes_of_the_largest_moments_within_atomic_spheres_μB": {"Fe": 3.5, "Ni": 1.74}}, "structure": {"cell": {"a": 5.957, "b": 4.794, "c": 10.302, "beta": 91.1}, "sites": [["Ni", "2a", 0.2413, 0, 0.0258], ["Fe", "2a", 0.2364, 0.5227, 0.5301], ["Fe", "2a", 0.4958, 0.0068, 0.7542], ["P", "2a", 0.2495, 0.437, 0.8534], ["P", "2a", 0.2611, 0.074, 0.3445], ["O", "2a", 0.0536, 0.3186, 0.9308], ["O", "2a", 0.0676, 0.1867, 0.4259], ["O", "2a", 0.2504, 0.3258, 0.7134], ["O", "2a", 0.257, 0.1873, 0.2047], ["O", "2a", 0.2669, 0.7562, 0.8574], ["O", "2a", 0.2781, 0.7557, 0.3491], ["O", "2a", 0.4603, 0.2881, 0.9194], ["O", "2a", 0.4719, 0.2206, 0.4095]], "relaxed_in": "r²SCAN+U (U = 2.4 eV on Ni and 2.5 eV on Fe)", "starting_structure": "a calculated one from the Materials Project"}, "ground_state": {"method": "r²SCAN+U", "program": "dft", "energy_above_hull_meV_per_atom": 15, "band_gap_eV": 2.62, "magnetic_order": "antiferromagnetic"}, "notes_on_the_results": {"notes": ["The valence bands are as high at the zone-boundary point k = (0, 0.5, 0), to within 0.01 eV.", "The remaining notes are on the crystal's structure and ground state.", "The crystal lies 15 meV per atom above another structure of this formula, one from the Materials Project in space group P2_1/c."]}, "run_times": {"this_property": ["HSE06 single point with band energies (26 atoms, 30 k-points, bands at 6 k-points, spin-polarised): 2.5 min on 16 vCPUs (AMD EPYC)."]}}